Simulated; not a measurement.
{"formula": "LaMg2SnSi", "space_group": "I4mm", "property": "electric field gradients and quadrupole couplings", "method": {"name": "r²SCAN", "program": "dft", "known_error": "In our tests on 74 crystals, 83 quadrupole couplings of various elements lay typically 10% from the measured ones, and within 25% four times in five, though small ones can be far off."}, "notes": ["The gradients are for atoms at rest. Vzz is the tensor's principal value of largest size. A coupling is the size of eQVzz/h, for the isotope's tabulated quadrupole moment Q (Stone, IAEA, INDC(NDS)-0833, 2021).", "Spin–orbit coupling is left out, which can move the gradients at and beside Sn. In our tests it moved some heavy elements' by next to nothing, and Bi's in Bi₂Se₃ by over half."], "caution": "Some of these results are doubtful; see the notes after them.", "structure": {"cell": {"a": 4.459, "c": 12.142}, "sites": [["La", "2a", 0, 0, 0], ["Mg", "4b", 0, 0.5, 0.2367], ["Sn", "2a", 0, 0, 0.3882], ["Si", "2a", 0, 0, 0.6074]], "relaxed_in": "r²SCAN", "starting_structure": "a calculated one from the Open Quantum Materials Database"}, "values": {"sites": {"La": {"Vzz_1e21_V_per_m2": 4.58, "asymmetry": 0.0, "Vzz_axis": "along c", "isotope": "139La", "quadrupole_coupling_size_MHz": 22.8, "highest_NQR_line_MHz": 4.89}, "Mg": {"Vzz_1e21_V_per_m2": 0.28, "asymmetry": 0.23, "isotope": "25Mg", "quadrupole_coupling_size_MHz": 1.36, "highest_NQR_line_MHz": 0.403}, "Sn": {"Vzz_1e21_V_per_m2": 16.8, "asymmetry": 0.0}, "Si": {"Vzz_1e21_V_per_m2": 3.59, "asymmetry": 0.0}}}, "ground_state": {"method": "r²SCAN", "program": "dft", "energy_above_hull_meV_per_atom": 56, "magnetic_order": "none"}, "notes_on_the_results": {"notes": ["At Mg, Sn and Si, a coarser mesh of k-points may change the gradient by up to a quarter, or by 0.04 × 10²¹ V/m² where it is small."]}, "run_times": {"this_property": ["r²SCAN single point with electric field gradients (5 atoms, 3,888 k-points): 12 s on 16 vCPUs (AMD EPYC).", "r²SCAN single point with electric field gradients (5 atoms, 1,600 k-points): 21 s on 4 vCPUs (AMD EPYC).", "Together these used 4.6 vCPU-minutes."]}}